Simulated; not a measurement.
{"series": "Ions by the loss of Me from MMe(NHtBu), in the gas", "what_changes": "the central atom, M", "about": "These values are gathered from the members' own records, and the series may have further members that aren't given here. A pair of members is compared in the methods that have both. The methods disagree on it if two put it in opposite orders, each by more than any stated margin, and it's otherwise too close to tell if one is within that margin. Signs are counted likewise. A percentage is null where the mean size is within the margin. Agreement between methods doesn't show that they're right.", "quantities": [{"quantity": "the threshold at 0 K of dissociative attachment, with the electron on what is lost, in eV", "methods_and_checks": ["A threshold is the least energy that an electron has to bring for the parts at rest, with no barrier or resonance calculated, and a negative one means that the step gives out energy. Single points in PySCF, in a triple-zeta basis with diffuse functions (quadruple zeta for CCSD(T)), on ωB97X-D3(BJ) structures, with a shared spin–orbit shift and, unless the value is vertical, zero-point energy. A member may never have been made. Each ion has the lowest form that any start reached. Other isomers weren't searched for, and may lie lower. Thresholds of attachment aren't checked against measurements."], "members": [{"member": "e⁻ + ZnMe(NHtBu) → Zn(NHtBu) + CH3⁻", "ωB97M-V": 3.24, "PBE0-D3(BJ)": 3.22, "r²SCAN-D4": 3.14, "B2GP-PLYP-D3(BJ)": 3.22}, {"member": "e⁻ + AlMe(NHtBu) → Al(NHtBu) + CH3⁻", "ωB97M-V": 1.49, "PBE0-D3(BJ)": 1.84, "r²SCAN-D4": 1.92, "B2GP-PLYP-D3(BJ)": 1.7, "CCSD(T)": 1.59}, {"member": "e⁻ + GaMe(NHtBu) → Ga(NHtBu) + CH3⁻", "ωB97M-V": 1.02, "PBE0-D3(BJ)": 1.23, "r²SCAN-D4": 1.25, "B2GP-PLYP-D3(BJ)": 1.13, "CCSD(T)": 1.04}, {"member": "e⁻ + InMe(NHtBu) → In(NHtBu) + CH3⁻", "ωB97M-V": 0.77, "PBE0-D3(BJ)": 0.87, "r²SCAN-D4": 0.87, "B2GP-PLYP-D3(BJ)": 0.72, "CCSD(T)": 0.69}, {"member": "e⁻ + SeMe(NHtBu) → Se(NHtBu) + CH3⁻", "ωB97M-V": 2.21, "PBE0-D3(BJ)": 2.29, "r²SCAN-D4": 2.17, "B2GP-PLYP-D3(BJ)": 2.22, "CCSD(T)": 2.24}, {"member": "e⁻ + TeMe(NHtBu) → Te(NHtBu) + CH3⁻", "ωB97M-V": 2.09, "PBE0-D3(BJ)": 2.18, "r²SCAN-D4": 2.05, "B2GP-PLYP-D3(BJ)": 2.11, "CCSD(T)": 2.1}], "agreement": {"margin": 0.05, "all methods": {"on_each_member's_sign": {"agree": 6, "disagree": 0}, "on_each_pair's_order": {"agree": 15, "disagree": 0}}, "PBE0-D3(BJ) against ωB97M-V": {"on_each_member's_sign": {"agree": 6, "disagree": 0}, "on_each_pair's_order": {"agree": 15, "disagree": 0}, "mean_difference": 0.135, "mean_absolute_difference_as_percent_of_the_mean_size": 7.9, "mean_absolute_difference_in_changes_between_members_as_percent_of_their_mean_size": 13.6}, "r²SCAN-D4 against ωB97M-V": {"on_each_member's_sign": {"agree": 6, "disagree": 0}, "on_each_pair's_order": {"agree": 15, "disagree": 0}, "mean_difference": 0.0967, "mean_absolute_difference_as_percent_of_the_mean_size": 8.7, "mean_absolute_difference_in_changes_between_members_as_percent_of_their_mean_size": 21.8}, "B2GP-PLYP-D3(BJ) against ωB97M-V": {"on_each_member's_sign": {"agree": 6, "disagree": 0}, "on_each_pair's_order": {"agree": 15, "disagree": 0}, "mean_difference": 0.0467, "mean_absolute_difference_as_percent_of_the_mean_size": 3.9, "mean_absolute_difference_in_changes_between_members_as_percent_of_their_mean_size": 10.3}, "CCSD(T) against ωB97M-V": {"on_each_member's_sign": {"agree": 5, "disagree": 0}, "on_each_pair's_order": {"agree": 10, "disagree": 0}, "mean_difference": 0.016, "mean_absolute_difference_as_percent_of_the_mean_size": 3.2, "mean_absolute_difference_in_changes_between_members_as_percent_of_their_mean_size": 9.6}}}, {"quantity": "the threshold at 0 K of dissociative ionisation, in eV", "methods_and_checks": ["A threshold is the least energy that an electron has to bring for the parts at rest, with no barrier or resonance calculated, and a negative one means that the step gives out energy. Single points in PySCF, in a triple-zeta basis with diffuse functions (quadruple zeta for CCSD(T)), on ωB97X-D3(BJ) structures, with a shared spin–orbit shift and, unless the value is vertical, zero-point energy. A member may never have been made. Each ion has the lowest form that any start reached. Other isomers weren't searched for, and may lie lower. The check that follows covers only the members that are marked as within it. On 16 measured thresholds of dissociative ionisation (of halomethanes, three hydrides and three carbonyls), ωB97M-V is off by a mean of 0.25 eV (2.1%), which passes the limit of 3% that was set beforehand, as do its trends."], "members": [{"member": "e⁻ + ZnMe(NHtBu) → Zn(NHtBu)⁺ + CH3 + 2 e⁻", "note": "In ωB97M-V the form found of Zn(NHtBu)⁺ lies 1.75 eV above Zn and NHtBu⁺ (rearranged), so it's at best metastable, and a loose complex of those would be lower.", "ωB97M-V": 10.68, "PBE0-D3(BJ)": 10.47, "r²SCAN-D4": 10.4, "B2GP-PLYP-D3(BJ)": 10.48}, {"member": "e⁻ + AlMe(NHtBu) → Al(NHtBu)⁺ + CH3 + 2 e⁻", "ωB97M-V": 9.41, "PBE0-D3(BJ)": 9.41, "r²SCAN-D4": 9.31, "B2GP-PLYP-D3(BJ)": 9.4, "CCSD(T)": 9.53}, {"member": "e⁻ + GaMe(NHtBu) → Ga(NHtBu)⁺ + CH3 + 2 e⁻", "ωB97M-V": 8.72, "PBE0-D3(BJ)": 8.7, "r²SCAN-D4": 8.7, "B2GP-PLYP-D3(BJ)": 8.78, "CCSD(T)": 8.88}, {"member": "e⁻ + InMe(NHtBu) → In(NHtBu)⁺ + CH3 + 2 e⁻", "ωB97M-V": 7.97, "PBE0-D3(BJ)": 7.82, "r²SCAN-D4": 7.79, "B2GP-PLYP-D3(BJ)": 7.83, "CCSD(T)": 7.98}, {"member": "e⁻ + SeMe(NHtBu) → Se(NHtBu)⁺ + CH3 + 2 e⁻", "ωB97M-V": 10.04, "PBE0-D3(BJ)": 10.0, "r²SCAN-D4": 9.79, "B2GP-PLYP-D3(BJ)": 9.83, "CCSD(T)": 9.93}, {"member": "e⁻ + TeMe(NHtBu) → Te(NHtBu)⁺ + CH3 + 2 e⁻", "note": "The triplet of Te(NHtBu)⁺ lies too close to its singlet to be sure of its spin. In ωB97M-V, Te(NHtBu)⁺ is a mixture of spins (⟨S²⟩ is 0.35, against 0.00 for a pure singlet), and no energy is corrected for that.", "ωB97M-V": 9.66, "PBE0-D3(BJ)": 9.57, "r²SCAN-D4": 9.33, "B2GP-PLYP-D3(BJ)": 9.49, "CCSD(T)": 9.55}], "agreement": {"margin": 0.05, "all methods": {"on_each_member's_sign": {"agree": 6, "disagree": 0}, "on_each_pair's_order": {"agree": 14, "disagree": 0, "too_close_to_tell": 1}}, "PBE0-D3(BJ) against ωB97M-V": {"on_each_member's_sign": {"agree": 6, "disagree": 0}, "on_each_pair's_order": {"agree": 15, "disagree": 0}, "mean_difference": -0.085, "mean_absolute_difference_as_percent_of_the_mean_size": 0.9, "mean_absolute_difference_in_changes_between_members_as_percent_of_their_mean_size": 8.4}, "r²SCAN-D4 against ωB97M-V": {"on_each_member's_sign": {"agree": 6, "disagree": 0}, "on_each_pair's_order": {"agree": 14, "disagree": 0, "too_close_to_tell": 1}, "mean_difference": -0.193, "mean_absolute_difference_as_percent_of_the_mean_size": 2.1, "mean_absolute_difference_in_changes_between_members_as_percent_of_their_mean_size": 12.2}, "B2GP-PLYP-D3(BJ) against ωB97M-V": {"on_each_member's_sign": {"agree": 6, "disagree": 0}, "on_each_pair's_order": {"agree": 15, "disagree": 0}, "mean_difference": -0.112, "mean_absolute_difference_as_percent_of_the_mean_size": 1.4, "mean_absolute_difference_in_changes_between_members_as_percent_of_their_mean_size": 11.0}, "CCSD(T) against ωB97M-V": {"on_each_member's_sign": {"agree": 5, "disagree": 0}, "on_each_pair's_order": {"agree": 9, "disagree": 0, "too_close_to_tell": 1}, "mean_difference": 0.014, "mean_absolute_difference_as_percent_of_the_mean_size": 1.1, "mean_absolute_difference_in_changes_between_members_as_percent_of_their_mean_size": 15.2}}}, {"quantity": "the threshold at 0 K of dissociative attachment, with the electron on what remains, in eV", "methods_and_checks": ["A threshold is the least energy that an electron has to bring for the parts at rest, with no barrier or resonance calculated, and a negative one means that the step gives out energy. Single points in PySCF, in a triple-zeta basis with diffuse functions (quadruple zeta for CCSD(T)), on ωB97X-D3(BJ) structures, with a shared spin–orbit shift and, unless the value is vertical, zero-point energy. A member may never have been made. Each ion has the lowest form that any start reached. Other isomers weren't searched for, and may lie lower. Thresholds of attachment aren't checked against measurements."], "members": [{"member": "e⁻ + ZnMe(NHtBu) → Zn(NHtBu)⁻ + CH3", "ωB97M-V": 1.99, "PBE0-D3(BJ)": 1.94, "r²SCAN-D4": 1.81, "B2GP-PLYP-D3(BJ)": 1.94}, {"member": "e⁻ + InMe(NHtBu) → In(NHtBu)⁻ + CH3", "ωB97M-V": 0.76, "PBE0-D3(BJ)": 0.63, "r²SCAN-D4": 0.5, "B2GP-PLYP-D3(BJ)": 0.63, "CCSD(T)": 0.65}, {"member": "e⁻ + SeMe(NHtBu) → Se(NHtBu)⁻ + CH3", "ωB97M-V": 0.9, "PBE0-D3(BJ)": 0.94, "r²SCAN-D4": 0.74, "B2GP-PLYP-D3(BJ)": 0.86, "CCSD(T)": 0.83}, {"member": "e⁻ + TeMe(NHtBu) → Te(NHtBu)⁻ + CH3", "ωB97M-V": 0.57, "PBE0-D3(BJ)": 0.6, "r²SCAN-D4": 0.41, "B2GP-PLYP-D3(BJ)": 0.55, "CCSD(T)": 0.51}], "agreement": {"margin": 0.05, "all methods": {"on_each_member's_sign": {"agree": 4, "disagree": 0}, "on_each_pair's_order": {"agree": 5, "disagree": 0, "too_close_to_tell": 1}}, "PBE0-D3(BJ) against ωB97M-V": {"on_each_member's_sign": {"agree": 4, "disagree": 0}, "on_each_pair's_order": {"agree": 5, "disagree": 0, "too_close_to_tell": 1}, "mean_difference": -0.0275, "mean_absolute_difference_as_percent_of_the_mean_size": 5.9, "mean_absolute_difference_in_changes_between_members_as_percent_of_their_mean_size": 13.4}, "r²SCAN-D4 against ωB97M-V": {"on_each_member's_sign": {"agree": 4, "disagree": 0}, "on_each_pair's_order": {"agree": 6, "disagree": 0}, "mean_difference": -0.19, "mean_absolute_difference_as_percent_of_the_mean_size": 18.0, "mean_absolute_difference_in_changes_between_members_as_percent_of_their_mean_size": 7.3}, "B2GP-PLYP-D3(BJ) against ωB97M-V": {"on_each_member's_sign": {"agree": 4, "disagree": 0}, "on_each_pair's_order": {"agree": 6, "disagree": 0}, "mean_difference": -0.06, "mean_absolute_difference_as_percent_of_the_mean_size": 5.7, "mean_absolute_difference_in_changes_between_members_as_percent_of_their_mean_size": 7.7}, "CCSD(T) against ωB97M-V": {"on_each_member's_sign": {"agree": 3, "disagree": 0}, "on_each_pair's_order": {"agree": 3, "disagree": 0}, "mean_difference": -0.08, "mean_absolute_difference_as_percent_of_the_mean_size": 10.8, "mean_absolute_difference_in_changes_between_members_as_percent_of_their_mean_size": 15.2}}}]}